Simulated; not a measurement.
{"formula": "Y3SbS6", "space_group": "Cmc2_1", "property": "refractive index and optical absorption", "method": {"name": "r²SCAN by independent particles, moved to HSE06's gap, without excitons, local fields, phonons or spin–orbit coupling", "program": "dft", "known_error": "In our tests on 54 crystals with direct gaps over 1.2 eV, it missed the refractive index measured below the gap by 3% on average, while Abbe numbers were about a quarter too high, and absorption near the edge was often only half the measured."}, "notes": ["Local fields, which are strong in a molecule or a molecular ion, would lower the index most along its bonds, and can halve the birefringence. If p, d or f levels of Sb form a band edge, spin–orbit coupling mixes them, which can brighten a weak or forbidden transition, though not one that parity forbids, and can shrink the spread between polarisations.", "The onsets share the error of HSE06's gap. In our tests on 150 semiconductors to which it gave 1 to 4 eV, HSE06 missed the measured gap by 0.3 eV on average, and was up to about 1 eV too narrow in ionic ones.", "The remaining notes are on the crystal's structure and ground state.", "The gap in r²SCAN is typically 20 to 30% too narrow, by our tests."], "structure": {"cell": {"a": 10.589, "b": 13.339, "c": 6.809}, "sites": [["Y", "4a", 0, 0.0956, 0], ["Y", "8b", 0.1854, 0.3986, 0.0898], ["Sb", "4a", 0, 0.3215, 0.6115], ["S", "4a", 0, 0.269, 0.2277], ["S", "4a", 0, 0.4866, 0.8578], ["S", "8b", 0.1656, 0.0293, 0.2907], ["S", "8b", 0.1666, 0.2336, 0.8052]], "relaxed_in": "r²SCAN", "starting_structure": "a calculated one from the Alexandria database"}, "values": {"refractive_index_at_long_wavelengths": 2.76, "electronic_permittivity": 7.62, "refractive_index_at_589_nm": 3.48, "refractive_index_at_589_nm_by_polarisation": {"along a": 2.89, "along b": 4.11, "along c": 3.45}, "birefringence_at_long_wavelengths": 0.293, "birefringence_at_589_nm": 1.218, "abbe_number": null, "onset_of_direct_absorption_at_1_per_μm_eV": 1.99, "onset_above_band_gap_eV": 0.35, "onset_of_direct_absorption_at_10_per_μm_eV": 2.12, "direct_absorption_at_589_nm_per_μm": 8.1, "efficiency_of_an_ideal_solar_cell_0.5_μm_thick_by_direct_absorption_percent": 19.5}, "ground_state": {"method": "r²SCAN", "program": "dft", "energy_above_hull_meV_per_atom": 67, "magnetic_order": "none"}, "notes_on_the_results": {"notes": ["Every transition is moved up by 0.39 eV, which makes the least direct gap 1.82 eV, as in HSE06. The band gap in HSE06 is 1.64 eV, and without phonons nothing is absorbed between the two.", "The transition across r²SCAN's least direct gap, at Γ, is weak: its Kane energy 2|p|²/m is 0.03 eV, as a mean over polarisations (0.10 along a, 0.00 along b and 0.00 along c). The first transition at that point whose mean Kane energy is 1 eV or more lies 0.95 eV higher.", "Some polarisation reaches 1 per μm at 1.94 eV, and at 2.04 eV all of them do, a spread of 0.11 eV. By axis, it is first reached at 1.94 eV along a, 1.99 eV along b and 2.04 eV along c.", "Up to 9 eV, the mean ε₂, smoothed by 0.1 eV, has peaks of 5.6 at 3.0 eV and 9.7 at 5.8 eV.", "Light of 589 nm lies above the direct gap, so the index there is the real part of a complex one, which we haven't tested and which can change fast with the wavelength. The mean index doesn't rise from 656 nm to 486, where it is 3.17 and 3.06, so it has no Abbe number.", "The mean indices, the absorption, its onsets and the efficiency are from n and k averaged over the three principal polarisations, whose permittivities are the eigenvalues of the complex tensor. The electronic permittivity is the mean of those eigenvalues in the static limit, and so needn't be the mean index squared. At 589 nm the three polarisations have indices of 2.89, 3.45 and 4.11, and coefficients 4πk/λ of 3.3, 1.7 and 19 per μm. Where the polarisations differ much, a real film or powder can be far from their mean, depending on its grains' size and orientation.", "Sunlight (AM1.5G) offers 24.5 mA/cm² above the band gap of 1.64 eV, of which a film 500 nm thick on a mirror, with no reflection at its front, absorbs 15.9 by direct transitions. With only the radiative loss of a perfect absorber with that gap, a film's efficiency would be 19.5%."]}, "run_times": {"this_property": ["HSE06 single point with band energies (20 atoms, 36 k-points, bands at 8 k-points): 40 s on 32 vCPUs (AMD EPYC).", "r²SCAN single point with independent-particle optics (20 atoms, 36 k-points, 203 bands, k·p interpolation between the k-points): 2.2 min on 4 vCPUs (AMD EPYC).", "r²SCAN single point with independent-particle optics (20 atoms, 36 k-points, 1 k-point for the optics, 60 empty bands): 46 s on 4 vCPUs (AMD EPYC).", "Together these used 33 vCPU-minutes."]}}